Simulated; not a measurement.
{"material": "amorphous SrO on 4H-SiC", "family": "amorphous insulators on GaN and silicon carbide", "design": {"channel": "4H-SiC", "host": "Sr", "guest": null, "share": 0.1, "nitrogen": 0}, "what": "one periodic stack of amorphous SrO and 4H-SiC(0001), with two interfaces", "formula": "Sr47C120H24O59Si120", "method": "Quenched from the melt with the learned potential PET-MAD, and partly relaxed in r²SCAN with the channel's inner planes held. The barriers use this stack's line-up, HSE06 edges for the channel, and dielectric-dependent PBE0 edges for the vibrating glass. The channel is two mirrored halves, whose backs are capped with hydrogen and face each other across a gap.", "check_against_measurements": {"summary": "Barriers for holes were compared with 18 photoemission values from three groups, mostly of simple oxides on GaN. A change of insulator within one group's values was 0.63 eV off, against 1.03 eV for predicting no change, but among the metal oxides alone it was hardly better than predicting no change. Barriers for electrons failed the same check (1.6 eV off, no better than no change), and oxynitrides, the interface's own dipole and the other properties are unchecked.", "properties": {"barrier for holes": {"bar": "missed, with an error in a change of 0.63 eV, where 0.5 was allowed and predicting no change gives 1.03", "least_change_taken_as_resolved": "0.65 eV"}}, "failed": {"barrier for electrons": "an error in a change of 1.63 eV, against a bar of 0.50 and 1.60 for predicting no change"}}, "caveats": ["The hybrid's gaps of these glasses can miss those of real films by about 2 eV either way. Silica's is 9.9 eV against a measured 8.9 (Afanas'ev and Stesmans, 2000), and MgO's barriers on GaN are 2.3 eV for holes and 0.1 for electrons, against a measured 1.2 and 2.8 (Supardan and colleagues, 2019)."], "caution": "Some of these results are doubtful; see the notes after them.", "quench_ps": 13.8, "barriers_ev": {"electrons": -0.95, "holes": 1.938}, "r2scan_gap_at_one_k_point_ev": 1.529, "largest_force_left_ev_angstrom": 0.098, "structure_from_learned_potential": {"lattice_angstrom": [[9.228, 5.328, 0.0], [-9.228, 5.328, 0.0], [0.0, 0.0, 52.397]], "sites_fractional": [["Si", 0.0057, 0.4981, 0.5244], ["Si", 0.157, 0.8244, 0.5238], ["Si", 0.0004, 0.9988, 0.5119], ["Si", 0.1644, 0.327, 0.5234], ["Si", 0.3375, 0.6693, 0.5244], ["Si", 0.3251, 0.1532, 0.5247], ["Si", 0.4945, 0.4951, 0.5238], ["Si", 0.6697, 0.84, 0.5238], ["Si", 0.5018, 0.002, 0.5236], ["Si", 0.6685, 0.3355, 0.5254], ["Si", 0.8252, 0.6714, 0.5248], ["Si", 0.8405, 0.1709, 0.5235], ["C", 0.1683, 0.6652, 0.5114], ["C", 0.3289, 0.9924, 0.5115], ["C", 0.1688, 0.1652, 0.5097], ["C", 0.3303, 0.498, 0.5117], ["C", 0.5023, 0.8357, 0.5114], ["C", 0.4964, 0.3268, 0.5126], ["C", 0.661, 0.6667, 0.5114], ["C", 0.8347, 0.0023, 0.5099], ["C", 0.6705, 0.1696, 0.512], ["C", 0.8354, 0.5044, 0.5133], ["C", 0.9951, 0.8291, 0.5102], ["C", 0.0024, 0.3334, 0.5105], ["Si", 0.1676, 0.6663, 0.4755], ["Si", 0.3331, 0.9986, 0.4755], ["Si", 0.1688, 0.1682, 0.4738], ["Si", 0.3326, 0.5003, 0.4756], ["Si", 0.4997, 0.8331, 0.4754], ["Si", 0.4997, 0.3318, 0.476], ["Si", 0.6649, 0.666, 0.4755], ["Si", 0.8319, 0.0005, 0.4738], ["Si", 0.6674, 0.1681, 0.4757], ["Si", 0.8332, 0.5005, 0.4762], ["Si", 0.999, 0.8308, 0.4739], ["Si", 0.0005, 0.3342, 0.4751], ["C", 0.1667, 0.5, 0.463], ["C", 0.3333, 0.8333, 0.463], ["C", 0.1667, 1.0, 0.463], ["C", 0.3333, 0.3333, 0.463], ["C", 0.5, 0.6667, 0.463], ["C", 0.5, 0.1667, 0.463], ["C", 0.6667, 0.5, 0.463], ["C", 0.8333, 0.8333, 0.463], ["C", 0.6667, 1.0, 0.463], ["C", 0.8333, 0.3333, 0.463], ["C", 0.0, 0.6667, 0.463], ["C", 0.0, 0.1667, 0.463], ["Si", 0.1667, 0.5, 0.4269], ["Si", 0.3333, 0.8333, 0.4269], ["Si", 0.1667, 1.0, 0.4269], ["Si", 0.3333, 0.3333, 0.4269], ["Si", 0.5, 0.6667, 0.4269], ["Si", 0.5, 0.1667, 0.4269], ["Si", 0.6667, 0.5, 0.4269], ["Si", 0.8333, 0.8333, 0.4269], ["Si", 0.6667, 1.0, 0.4269], ["Si", 0.8333, 0.3333, 0.4269], ["Si", 0.0, 0.6667, 0.4269], ["Si", 0.0, 0.1667, 0.4269], ["C", 0.1667, 0.6667, 0.4149], ["C", 0.3333, 0.0, 0.4149], ["C", 0.1667, 0.1667, 0.4149], ["C", 0.3333, 0.5, 0.4149], ["C", 0.5, 0.8333, 0.4149], ["C", 0.5, 0.3333, 0.4149], ["C", 0.6667, 0.6667, 0.4149], ["C", 0.8333, 0.0, 0.4149], ["C", 0.6667, 0.1667, 0.4149], ["C", 0.8333, 0.5, 0.4149], ["C", 0.0, 0.8333, 0.4149], ["C", 0.0, 0.3333, 0.4149], ["Si", 0.1667, 0.6667, 0.3788], ["Si", 0.3333, 0.0, 0.3788], ["Si", 0.1667, 0.1667, 0.3788], ["Si", 0.3333, 0.5, 0.3788], ["Si", 0.5, 0.8333, 0.3788], ["Si", 0.5, 0.3333, 0.3788], ["Si", 0.6667, 0.6667, 0.3788], ["Si", 0.8333, 0.0, 0.3788], ["Si", 0.6667, 0.1667, 0.3788], ["Si", 0.8333, 0.5, 0.3788], ["Si", 0.0, 0.8333, 0.3788], ["Si", 0.0, 0.3333, 0.3788], ["C", 1.0, 0.5, 0.3669], ["C", 0.1667, 0.8333, 0.3669], ["C", 0.0, 0.0, 0.3669], ["C", 0.1667, 0.3333, 0.3669], ["C", 0.3333, 0.6667, 0.3669], ["C", 0.3333, 0.1667, 0.3669], ["C", 0.5, 0.5, 0.3669], ["C", 0.6667, 0.8333, 0.3669], ["C", 0.5, 1.0, 0.3669], ["C", 0.6667, 0.3333, 0.3669], ["C", 0.8333, 0.6667, 0.3669], ["C", 0.8333, 0.1667, 0.3669], ["Si", 1.0, 0.5, 0.3308], ["Si", 0.1667, 0.8333, 0.3308], ["Si", 0.0, 0.0, 0.3308], ["Si", 0.1667, 0.3333, 0.3308], ["Si", 0.3333, 0.6667, 0.3308], ["Si", 0.3333, 0.1667, 0.3308], ["Si", 0.5, 0.5, 0.3308], ["Si", 0.6667, 0.8333, 0.3308], ["Si", 0.5, 1.0, 0.3308], ["Si", 0.6667, 0.3333, 0.3308], ["Si", 0.8333, 0.6667, 0.3308], ["Si", 0.8333, 0.1667, 0.3308], ["C", 0.1667, 0.6667, 0.3188], ["C", 0.3333, 0.0, 0.3188], ["C", 0.1667, 0.1667, 0.3188], ["C", 0.3333, 0.5, 0.3188], ["C", 0.5, 0.8333, 0.3188], ["C", 0.5, 0.3333, 0.3188], ["C", 0.6667, 0.6667, 0.3188], ["C", 0.8333, 0.0, 0.3188], ["C", 0.6667, 0.1667, 0.3188], ["C", 0.8333, 0.5, 0.3188], ["C", 0.0, 0.8333, 0.3188], ["C", 0.0, 0.3333, 0.3188], ["H", 0.1667, 0.6667, 0.2983], ["H", 0.3333, 0.0, 0.2983], ["H", 0.1667, 0.1667, 0.2983], ["H", 0.3333, 0.5, 0.2983], ["H", 0.5, 0.8333, 0.2983], ["H", 0.5, 0.3333, 0.2983], ["H", 0.6667, 0.6667, 0.2983], ["H", 0.8333, 0.0, 0.2983], ["H", 0.6667, 0.1667, 0.2983], ["H", 0.8333, 0.5, 0.2983], ["H", 0.0, 0.8333, 0.2983], ["H", 0.0, 0.3333, 0.2983], ["Si", 0.9996, 0.5028, 0.9983], ["Si", 0.1662, 0.839, 0.9986], ["Si", 0.9976, 0.0054, 0.9978], ["Si", 0.1629, 0.3387, 0.9974], ["Si", 0.3357, 0.6671, 0.0083], ["Si", 0.3323, 0.1691, 0.9979], ["Si", 0.5042, 0.5001, 0.9986], ["Si", 0.6677, 0.8334, 0.9983], ["Si", 0.4929, 0.9949, 0.9979], ["Si", 0.6628, 0.3314, 0.9997], ["Si", 0.8349, 0.6706, 0.0099], ["Si", 0.8299, 0.1686, 0.9975], ["C", 0.1677, 0.6698, 0.0114], ["C", 0.3312, 0.0014, 0.0114], ["C", 0.1652, 0.1711, 0.0105], ["C", 0.3353, 0.499, 0.0117], ["C", 0.5024, 0.8348, 0.0122], ["C", 0.4984, 0.3338, 0.012], ["C", 0.6658, 0.6677, 0.0127], ["C", 0.8313, 0.0016, 0.0111], ["C", 0.6617, 0.1636, 0.011], ["C", 0.8338, 0.5012, 0.0124], ["C", 0.002, 0.8391, 0.0121], ["C", 0.9975, 0.3364, 0.011], ["Si", 0.1664, 0.6672, 0.0484], ["Si", 0.3336, 0.0012, 0.0473], ["Si", 0.1659, 0.1678, 0.0468], ["Si", 0.3332, 0.4979, 0.0484], ["Si", 0.5018, 0.8354, 0.0486], ["Si", 0.499, 0.3325, 0.0476], ["Si", 0.6655, 0.6668, 0.0489], ["Si", 0.8335, 0.0013, 0.0471], ["Si", 0.6652, 0.1655, 0.0472], ["Si", 0.833, 0.4982, 0.0488], ["Si", 0.0019, 0.8365, 0.0487], ["Si", 0.9992, 0.3329, 0.0471], ["C", 0.1667, 0.5, 0.06], ["C", 0.3333, 0.8333, 0.06], ["C", 0.1667, 1.0, 0.06], ["C", 0.3333, 0.3333, 0.06], ["C", 0.5, 0.6667, 0.06], ["C", 0.5, 0.1667, 0.06], ["C", 0.6667, 0.5, 0.06], ["C", 0.8333, 0.8333, 0.06], ["C", 0.6667, 1.0, 0.06], ["C", 0.8333, 0.3333, 0.06], ["C", 0.0, 0.6667, 0.06], ["C", 0.0, 0.1667, 0.06], ["Si", 0.1667, 0.5, 0.0961], ["Si", 0.3333, 0.8333, 0.0961], ["Si", 0.1667, 1.0, 0.0961], ["Si", 0.3333, 0.3333, 0.0961], ["Si", 0.5, 0.6667, 0.0961], ["Si", 0.5, 0.1667, 0.0961], ["Si", 0.6667, 0.5, 0.0961], ["Si", 0.8333, 0.8333, 0.0961], ["Si", 0.6667, 1.0, 0.0961], ["Si", 0.8333, 0.3333, 0.0961], ["Si", 0.0, 0.6667, 0.0961], ["Si", 0.0, 0.1667, 0.0961], ["C", 0.1667, 0.6667, 0.1081], ["C", 0.3333, 0.0, 0.1081], ["C", 0.1667, 0.1667, 0.1081], ["C", 0.3333, 0.5, 0.1081], ["C", 0.5, 0.8333, 0.1081], ["C", 0.5, 0.3333, 0.1081], ["C", 0.6667, 0.6667, 0.1081], ["C", 0.8333, 0.0, 0.1081], ["C", 0.6667, 0.1667, 0.1081], ["C", 0.8333, 0.5, 0.1081], ["C", 0.0, 0.8333, 0.1081], ["C", 0.0, 0.3333, 0.1081], ["Si", 0.1667, 0.6667, 0.1442], ["Si", 0.3333, 0.0, 0.1442], ["Si", 0.1667, 0.1667, 0.1442], ["Si", 0.3333, 0.5, 0.1442], ["Si", 0.5, 0.8333, 0.1442], ["Si", 0.5, 0.3333, 0.1442], ["Si", 0.6667, 0.6667, 0.1442], ["Si", 0.8333, 0.0, 0.1442], ["Si", 0.6667, 0.1667, 0.1442], ["Si", 0.8333, 0.5, 0.1442], ["Si", 0.0, 0.8333, 0.1442], ["Si", 0.0, 0.3333, 0.1442], ["C", 1.0, 0.5, 0.1561], ["C", 0.1667, 0.8333, 0.1561], ["C", 0.0, 0.0, 0.1561], ["C", 0.1667, 0.3333, 0.1561], ["C", 0.3333, 0.6667, 0.1561], ["C", 0.3333, 0.1667, 0.1561], ["C", 0.5, 0.5, 0.1561], ["C", 0.6667, 0.8333, 0.1561], ["C", 0.5, 1.0, 0.1561], ["C", 0.6667, 0.3333, 0.1561], ["C", 0.8333, 0.6667, 0.1561], ["C", 0.8333, 0.1667, 0.1561], ["Si", 1.0, 0.5, 0.1922], ["Si", 0.1667, 0.8333, 0.1922], ["Si", 0.0, 0.0, 0.1922], ["Si", 0.1667, 0.3333, 0.1922], ["Si", 0.3333, 0.6667, 0.1922], ["Si", 0.3333, 0.1667, 0.1922], ["Si", 0.5, 0.5, 0.1922], ["Si", 0.6667, 0.8333, 0.1922], ["Si", 0.5, 1.0, 0.1922], ["Si", 0.6667, 0.3333, 0.1922], ["Si", 0.8333, 0.6667, 0.1922], ["Si", 0.8333, 0.1667, 0.1922], ["C", 0.1667, 0.6667, 0.2042], ["C", 0.3333, 0.0, 0.2042], ["C", 0.1667, 0.1667, 0.2042], ["C", 0.3333, 0.5, 0.2042], ["C", 0.5, 0.8333, 0.2042], ["C", 0.5, 0.3333, 0.2042], ["C", 0.6667, 0.6667, 0.2042], ["C", 0.8333, 0.0, 0.2042], ["C", 0.6667, 0.1667, 0.2042], ["C", 0.8333, 0.5, 0.2042], ["C", 0.0, 0.8333, 0.2042], ["C", 0.0, 0.3333, 0.2042], ["H", 0.1667, 0.6667, 0.2247], ["H", 0.3333, 0.0, 0.2247], ["H", 0.1667, 0.1667, 0.2247], ["H", 0.3333, 0.5, 0.2247], ["H", 0.5, 0.8333, 0.2247], ["H", 0.5, 0.3333, 0.2247], ["H", 0.6667, 0.6667, 0.2247], ["H", 0.8333, 0.0, 0.2247], ["H", 0.6667, 0.1667, 0.2247], ["H", 0.8333, 0.5, 0.2247], ["H", 0.0, 0.8333, 0.2247], ["H", 0.0, 0.3333, 0.2247], ["Sr", 0.2758, 0.29, 0.7585], ["Sr", 0.7801, 0.5832, 0.9529], ["O", 0.7677, 0.1603, 0.9081], ["Sr", 0.6916, 0.1582, 0.5811], ["O", 0.1876, 0.7628, 0.6832], ["O", 0.4858, 0.4883, 0.5546], ["O", 0.1631, 0.17, 0.7173], ["O", 0.1523, 0.8319, 0.9681], ["O", 0.6748, 0.3419, 0.557], ["O", 0.4844, 0.8694, 0.7868], ["Sr", 0.964, 0.6988, 0.8928], ["Sr", 0.9448, 0.5864, 0.7035], ["O", 0.697, 0.457, 0.6797], ["O", 0.3326, 0.3996, 0.6114], ["Sr", 0.3259, 0.3136, 0.8754], ["O", 0.8834, 0.7232, 0.7307], ["Sr", 0.8316, 0.0411, 0.6594], ["Sr", 0.3103, 0.8597, 0.5789], ["O", 0.2917, 0.1221, 0.5549], ["O", 0.9518, 0.021, 0.6164], ["O", 0.9414, 0.5709, 0.6252], ["O", 0.398, 0.5442, 0.6758], ["Sr", 0.964, 0.7036, 0.8249], ["O", 0.3493, 0.6793, 0.5558], ["Sr", 0.9774, 0.0352, 0.5702], ["Sr", 0.756, 0.5433, 0.764], ["O", 0.1489, 0.1186, 0.8512], ["O", 0.979, 0.1397, 0.7726], ["O", 0.7994, 0.4915, 0.9159], ["Sr", 0.4946, 0.7282, 0.6438], ["O", 0.0199, 0.489, 0.5551], ["O", 0.4181, 0.2236, 0.9101], ["Sr", 0.3223, 0.062, 0.8354], ["O", 0.1595, 0.6751, 0.9099], ["O", 0.6762, 0.348, 0.9696], ["Sr", 0.456, 0.0692, 0.772], ["O", 0.5823, 0.9626, 0.6653], ["O", 0.5446, 0.3017, 0.8447], ["Sr", 0.1125, 0.2398, 0.817], ["O", 0.5839, 0.2301, 0.6179], ["Sr", 0.4657, 0.2884, 0.7049], ["O", 0.6556, 0.6649, 0.6249], ["Sr", 0.4495, 0.2998, 0.5822], ["O", 0.6741, 0.6551, 0.7934], ["Sr", 0.9285, 0.9702, 0.7383], ["Sr", 0.1502, 0.5377, 0.872], ["Sr", 0.8905, 0.5642, 0.5789], ["O", 0.8724, 0.1733, 0.8326], ["O", 0.002, 0.3121, 0.6587], ["Sr", 0.5711, 0.1659, 0.9389], ["Sr", 0.3431, 0.3577, 0.9388], ["O", 0.9051, 0.5205, 0.8574], ["Sr", 0.2587, 0.7061, 0.9492], ["O", 0.2668, 0.4901, 0.777], ["O", 0.0032, 0.5276, 0.9681], ["Sr", 0.442, 0.866, 0.704], ["O", 0.8162, 0.6963, 0.5553], ["O", 0.1161, 0.8, 0.5538], ["O", 0.5059, 0.0119, 0.5545], ["O", 0.9598, 0.3891, 0.7222], ["Sr", 0.42, 0.0227, 0.6437], ["Sr", 0.1587, 0.9963, 0.9359], ["Sr", 0.6737, 0.6743, 0.7029], ["Sr", 0.7476, 0.0189, 0.7968], ["Sr", 0.7332, 0.1571, 0.7313], ["O", 0.5234, 0.4745, 0.7372], ["O", 0.3329, 0.7821, 0.6207], ["Sr", 0.7827, 0.3372, 0.8232], ["O", 0.2986, 0.4796, 0.8402], ["Sr", 0.9453, 0.1096, 0.8786], ["O", 0.6574, 0.8132, 0.9684], ["Sr", 0.9653, 0.3628, 0.9326], ["O", 0.8611, 0.1675, 0.5539], ["Sr", 0.5968, 0.6846, 0.5808], ["O", 0.7148, 0.2154, 0.7751], ["O", 0.6664, 0.8872, 0.7272], ["Sr", 0.2037, 0.4725, 0.5812], ["O", 0.3436, 0.1982, 0.7945], ["Sr", 0.1554, 0.2215, 0.6373], ["O", 0.9442, 0.9143, 0.9083], ["O", 0.4717, 0.963, 0.9677], ["Sr", 0.0052, 0.3918, 0.768], ["Sr", 0.5164, 0.6848, 0.7629], ["O", 0.172, 0.3687, 0.9671], ["O", 0.1571, 0.293, 0.5535], ["Sr", 0.1433, 0.9712, 0.6916], ["Sr", 0.5093, 0.4279, 0.6454], ["O", 0.8982, 0.8781, 0.6764], ["Sr", 0.6859, 0.3193, 0.8838], ["O", 0.9939, 0.9958, 0.9673], ["Sr", 0.1542, 0.3754, 0.6986], ["O", 0.4786, 0.0859, 0.7239], ["O", 0.8283, 0.173, 0.9669], ["O", 0.3356, 0.1715, 0.9672], ["O", 0.3165, 0.1614, 0.6624], ["Sr", 0.7874, 0.3536, 0.6479], ["Sr", 0.1486, 0.6058, 0.6472], ["Sr", 0.2914, 0.6715, 0.8106], ["O", 0.1461, 0.3407, 0.9002], ["O", 0.5205, 0.5099, 0.9683], ["O", 0.2051, 0.8003, 0.8352], ["Sr", 0.8034, 0.9819, 0.938], ["Sr", 0.8969, 0.7775, 0.6353], ["O", 0.9407, 0.5388, 0.7938], ["Sr", 0.4853, 0.4469, 0.8169], ["O", 0.6981, 0.8761, 0.5539]]}, "structure_after_r2scan": {"lattice_angstrom": [[9.228, 5.328, 0.0], [-9.228, 5.328, 0.0], [0.0, 0.0, 52.397]], "sites_fractional": [["Si", 0.0057, 0.4992, 0.5247], ["Si", 0.1596, 0.8295, 0.5241], ["Si", 0.9978, 0.9966, 0.5126], ["Si", 0.1656, 0.3287, 0.523], ["Si", 0.3362, 0.6665, 0.524], ["Si", 0.3249, 0.1552, 0.5239], ["Si", 0.4961, 0.4955, 0.5232], ["Si", 0.6673, 0.8385, 0.5239], ["Si", 0.4964, 0.9984, 0.5237], ["Si", 0.6689, 0.3319, 0.5249], ["Si", 0.8259, 0.6675, 0.5247], ["Si", 0.8434, 0.1689, 0.5237], ["C", 0.168, 0.6669, 0.5119], ["C", 0.3288, 0.9946, 0.5111], ["C", 0.1659, 0.1641, 0.5097], ["C", 0.3313, 0.4974, 0.5112], ["C", 0.5, 0.8341, 0.5114], ["C", 0.4975, 0.327, 0.5124], ["C", 0.6624, 0.6667, 0.5116], ["C", 0.8327, 0.0, 0.5097], ["C", 0.6697, 0.1653, 0.5126], ["C", 0.8351, 0.5017, 0.5131], ["C", 0.9949, 0.8283, 0.5104], ["C", 0.0027, 0.3343, 0.5108], ["Si", 0.1676, 0.6668, 0.4757], ["Si", 0.333, 0.9987, 0.4754], ["Si", 0.1679, 0.1676, 0.4737], ["Si", 0.3326, 0.5001, 0.4753], ["Si", 0.4994, 0.8328, 0.4755], ["Si", 0.4999, 0.3316, 0.4758], ["Si", 0.6652, 0.6662, 0.4756], ["Si", 0.8318, 1.0, 0.4737], ["Si", 0.6675, 0.167, 0.4759], ["Si", 0.8333, 0.5001, 0.4762], ["Si", 0.999, 0.8308, 0.474], ["Si", 0.0005, 0.3345, 0.4752], ["C", 0.1667, 0.5, 0.463], ["C", 0.3333, 0.8333, 0.463], ["C", 0.1667, 1.0, 0.463], ["C", 0.3333, 0.3333, 0.463], ["C", 0.5, 0.6667, 0.463], ["C", 0.5, 0.1667, 0.463], ["C", 0.6667, 0.5, 0.463], ["C", 0.8333, 0.8333, 0.463], ["C", 0.6667, 1.0, 0.463], ["C", 0.8333, 0.3333, 0.463], ["C", 0.0, 0.6667, 0.463], ["C", 0.0, 0.1667, 0.463], ["Si", 0.1667, 0.5, 0.4269], ["Si", 0.3333, 0.8333, 0.4269], ["Si", 0.1667, 1.0, 0.4269], ["Si", 0.3333, 0.3333, 0.4269], ["Si", 0.5, 0.6667, 0.4269], ["Si", 0.5, 0.1667, 0.4269], ["Si", 0.6667, 0.5, 0.4269], ["Si", 0.8333, 0.8333, 0.4269], ["Si", 0.6667, 1.0, 0.4269], ["Si", 0.8333, 0.3333, 0.4269], ["Si", 0.0, 0.6667, 0.4269], ["Si", 0.0, 0.1667, 0.4269], ["C", 0.1667, 0.6667, 0.4149], ["C", 0.3333, 0.0, 0.4149], ["C", 0.1667, 0.1667, 0.4149], ["C", 0.3333, 0.5, 0.4149], ["C", 0.5, 0.8333, 0.4149], ["C", 0.5, 0.3333, 0.4149], ["C", 0.6667, 0.6667, 0.4149], ["C", 0.8333, 0.0, 0.4149], ["C", 0.6667, 0.1667, 0.4149], ["C", 0.8333, 0.5, 0.4149], ["C", 0.0, 0.8333, 0.4149], ["C", 0.0, 0.3333, 0.4149], ["Si", 0.1667, 0.6667, 0.3788], ["Si", 0.3333, 0.0, 0.3788], ["Si", 0.1667, 0.1667, 0.3788], ["Si", 0.3333, 0.5, 0.3788], ["Si", 0.5, 0.8333, 0.3788], ["Si", 0.5, 0.3333, 0.3788], ["Si", 0.6667, 0.6667, 0.3788], ["Si", 0.8333, 0.0, 0.3788], ["Si", 0.6667, 0.1667, 0.3788], ["Si", 0.8333, 0.5, 0.3788], ["Si", 0.0, 0.8333, 0.3788], ["Si", 0.0, 0.3333, 0.3788], ["C", 1.0, 0.5, 0.3669], ["C", 0.1667, 0.8333, 0.3669], ["C", 0.0, 0.0, 0.3669], ["C", 0.1667, 0.3333, 0.3669], ["C", 0.3333, 0.6667, 0.3669], ["C", 0.3333, 0.1667, 0.3669], ["C", 0.5, 0.5, 0.3669], ["C", 0.6667, 0.8333, 0.3669], ["C", 0.5, 1.0, 0.3669], ["C", 0.6667, 0.3333, 0.3669], ["C", 0.8333, 0.6667, 0.3669], ["C", 0.8333, 0.1667, 0.3669], ["Si", 1.0, 0.5, 0.3308], ["Si", 0.1667, 0.8333, 0.3308], ["Si", 0.0, 0.0, 0.3308], ["Si", 0.1667, 0.3333, 0.3308], ["Si", 0.3333, 0.6667, 0.3308], ["Si", 0.3333, 0.1667, 0.3308], ["Si", 0.5, 0.5, 0.3308], ["Si", 0.6667, 0.8333, 0.3308], ["Si", 0.5, 1.0, 0.3308], ["Si", 0.6667, 0.3333, 0.3308], ["Si", 0.8333, 0.6667, 0.3308], ["Si", 0.8333, 0.1667, 0.3308], ["C", 0.1667, 0.6667, 0.3188], ["C", 0.3333, 0.0, 0.3188], ["C", 0.1667, 0.1667, 0.3188], ["C", 0.3333, 0.5, 0.3188], ["C", 0.5, 0.8333, 0.3188], ["C", 0.5, 0.3333, 0.3188], ["C", 0.6667, 0.6667, 0.3188], ["C", 0.8333, 0.0, 0.3188], ["C", 0.6667, 0.1667, 0.3188], ["C", 0.8333, 0.5, 0.3188], ["C", 0.0, 0.8333, 0.3188], ["C", 0.0, 0.3333, 0.3188], ["H", 0.1667, 0.6667, 0.2983], ["H", 0.3333, 0.0, 0.2983], ["H", 0.1667, 0.1667, 0.2983], ["H", 0.3333, 0.5, 0.2983], ["H", 0.5, 0.8333, 0.2983], ["H", 0.5, 0.3333, 0.2983], ["H", 0.6667, 0.6667, 0.2983], ["H", 0.8333, 0.0, 0.2983], ["H", 0.6667, 0.1667, 0.2983], ["H", 0.8333, 0.5, 0.2983], ["H", 0.0, 0.8333, 0.2983], ["H", 0.0, 0.3333, 0.2983], ["Si", 0.0, 0.5004, 0.9985], ["Si", 0.1664, 0.8363, 0.9988], ["Si", 0.9987, 0.0037, 0.9981], ["Si", 0.1649, 0.3373, 0.9974], ["Si", 0.3364, 0.6666, 0.0084], ["Si", 0.3325, 0.1683, 0.9987], ["Si", 0.5067, 0.5004, 0.9986], ["Si", 0.6667, 0.833, 0.9984], ["Si", 0.4926, 0.9947, 0.9981], ["Si", 0.6619, 0.33, 0.9998], ["Si", 0.8341, 0.6698, 0.0089], ["Si", 0.8302, 0.1666, 0.9972], ["C", 0.1673, 0.6678, 0.0116], ["C", 0.3308, 0.0001, 0.0115], ["C", 0.1655, 0.17, 0.0107], ["C", 0.3362, 0.4989, 0.0114], ["C", 0.502, 0.8347, 0.0124], ["C", 0.4989, 0.3334, 0.0121], ["C", 0.6662, 0.668, 0.0127], ["C", 0.8319, 0.0008, 0.0109], ["C", 0.6627, 0.1631, 0.0109], ["C", 0.8336, 0.5005, 0.012], ["C", 0.0019, 0.8372, 0.012], ["C", 0.9981, 0.3342, 0.0108], ["Si", 0.1664, 0.6669, 0.0485], ["Si", 0.3333, 0.0007, 0.0473], ["Si", 0.1657, 0.1676, 0.0469], ["Si", 0.3335, 0.4979, 0.0483], ["Si", 0.5017, 0.8353, 0.0486], ["Si", 0.4992, 0.3325, 0.0476], ["Si", 0.6658, 0.6668, 0.0488], ["Si", 0.8335, 0.001, 0.0469], ["Si", 0.6651, 0.1653, 0.047], ["Si", 0.8329, 0.4983, 0.0486], ["Si", 0.0016, 0.8359, 0.0486], ["Si", 0.9992, 0.3324, 0.047], ["C", 0.1667, 0.5, 0.06], ["C", 0.3333, 0.8333, 0.06], ["C", 0.1667, 1.0, 0.06], ["C", 0.3333, 0.3333, 0.06], ["C", 0.5, 0.6667, 0.06], ["C", 0.5, 0.1667, 0.06], ["C", 0.6667, 0.5, 0.06], ["C", 0.8333, 0.8333, 0.06], ["C", 0.6667, 1.0, 0.06], ["C", 0.8333, 0.3333, 0.06], ["C", 0.0, 0.6667, 0.06], ["C", 0.0, 0.1667, 0.06], ["Si", 0.1667, 0.5, 0.0961], ["Si", 0.3333, 0.8333, 0.0961], ["Si", 0.1667, 1.0, 0.0961], ["Si", 0.3333, 0.3333, 0.0961], ["Si", 0.5, 0.6667, 0.0961], ["Si", 0.5, 0.1667, 0.0961], ["Si", 0.6667, 0.5, 0.0961], ["Si", 0.8333, 0.8333, 0.0961], ["Si", 0.6667, 1.0, 0.0961], ["Si", 0.8333, 0.3333, 0.0961], ["Si", 0.0, 0.6667, 0.0961], ["Si", 0.0, 0.1667, 0.0961], ["C", 0.1667, 0.6667, 0.1081], ["C", 0.3333, 0.0, 0.1081], ["C", 0.1667, 0.1667, 0.1081], ["C", 0.3333, 0.5, 0.1081], ["C", 0.5, 0.8333, 0.1081], ["C", 0.5, 0.3333, 0.1081], ["C", 0.6667, 0.6667, 0.1081], ["C", 0.8333, 0.0, 0.1081], ["C", 0.6667, 0.1667, 0.1081], ["C", 0.8333, 0.5, 0.1081], ["C", 0.0, 0.8333, 0.1081], ["C", 0.0, 0.3333, 0.1081], ["Si", 0.1667, 0.6667, 0.1442], ["Si", 0.3333, 0.0, 0.1442], ["Si", 0.1667, 0.1667, 0.1442], ["Si", 0.3333, 0.5, 0.1442], ["Si", 0.5, 0.8333, 0.1442], ["Si", 0.5, 0.3333, 0.1442], ["Si", 0.6667, 0.6667, 0.1442], ["Si", 0.8333, 0.0, 0.1442], ["Si", 0.6667, 0.1667, 0.1442], ["Si", 0.8333, 0.5, 0.1442], ["Si", 0.0, 0.8333, 0.1442], ["Si", 0.0, 0.3333, 0.1442], ["C", 1.0, 0.5, 0.1561], ["C", 0.1667, 0.8333, 0.1561], ["C", 0.0, 0.0, 0.1561], ["C", 0.1667, 0.3333, 0.1561], ["C", 0.3333, 0.6667, 0.1561], ["C", 0.3333, 0.1667, 0.1561], ["C", 0.5, 0.5, 0.1561], ["C", 0.6667, 0.8333, 0.1561], ["C", 0.5, 1.0, 0.1561], ["C", 0.6667, 0.3333, 0.1561], ["C", 0.8333, 0.6667, 0.1561], ["C", 0.8333, 0.1667, 0.1561], ["Si", 1.0, 0.5, 0.1922], ["Si", 0.1667, 0.8333, 0.1922], ["Si", 0.0, 0.0, 0.1922], ["Si", 0.1667, 0.3333, 0.1922], ["Si", 0.3333, 0.6667, 0.1922], ["Si", 0.3333, 0.1667, 0.1922], ["Si", 0.5, 0.5, 0.1922], ["Si", 0.6667, 0.8333, 0.1922], ["Si", 0.5, 1.0, 0.1922], ["Si", 0.6667, 0.3333, 0.1922], ["Si", 0.8333, 0.6667, 0.1922], ["Si", 0.8333, 0.1667, 0.1922], ["C", 0.1667, 0.6667, 0.2042], ["C", 0.3333, 0.0, 0.2042], ["C", 0.1667, 0.1667, 0.2042], ["C", 0.3333, 0.5, 0.2042], ["C", 0.5, 0.8333, 0.2042], ["C", 0.5, 0.3333, 0.2042], ["C", 0.6667, 0.6667, 0.2042], ["C", 0.8333, 0.0, 0.2042], ["C", 0.6667, 0.1667, 0.2042], ["C", 0.8333, 0.5, 0.2042], ["C", 0.0, 0.8333, 0.2042], ["C", 0.0, 0.3333, 0.2042], ["H", 0.1667, 0.6667, 0.2247], ["H", 0.3333, 0.0, 0.2247], ["H", 0.1667, 0.1667, 0.2247], ["H", 0.3333, 0.5, 0.2247], ["H", 0.5, 0.8333, 0.2247], ["H", 0.5, 0.3333, 0.2247], ["H", 0.6667, 0.6667, 0.2247], ["H", 0.8333, 0.0, 0.2247], ["H", 0.6667, 0.1667, 0.2247], ["H", 0.8333, 0.5, 0.2247], ["H", 0.0, 0.8333, 0.2247], ["H", 0.0, 0.3333, 0.2247], ["Sr", 0.3192, 0.2882, 0.7572], ["Sr", 0.8, 0.5758, 0.9525], ["O", 0.8045, 0.1522, 0.9063], ["Sr", 0.6886, 0.1314, 0.579], ["O", 0.2429, 0.7788, 0.6833], ["O", 0.4892, 0.4876, 0.554], ["O", 0.2131, 0.1828, 0.7143], ["O", 0.152, 0.8226, 0.9682], ["O", 0.6751, 0.3308, 0.5564], ["O", 0.5341, 0.8671, 0.7846], ["Sr", 0.988, 0.68, 0.8941], ["Sr", 0.0034, 0.604, 0.7032], ["O", 0.7604, 0.4731, 0.6772], ["O", 0.3948, 0.4433, 0.6114], ["Sr", 0.354, 0.2817, 0.8755], ["O", 0.9293, 0.7274, 0.7309], ["Sr", 0.9176, 0.072, 0.6622], ["Sr", 0.3037, 0.8282, 0.5801], ["O", 0.2898, 0.1311, 0.5543], ["O", 0.0311, 0.0496, 0.6175], ["O", 0.0331, 0.5993, 0.6219], ["O", 0.4615, 0.6298, 0.6776], ["Sr", 0.0167, 0.6914, 0.8254], ["O", 0.3468, 0.6686, 0.5553], ["Sr", 0.0271, 0.049, 0.5697], ["Sr", 0.796, 0.5467, 0.7632], ["O", 0.1809, 0.0919, 0.8489], ["O", 0.0342, 0.1421, 0.7711], ["O", 0.8109, 0.4721, 0.9156], ["Sr", 0.5882, 0.7679, 0.6408], ["O", 0.0219, 0.4949, 0.5557], ["O", 0.4148, 0.1922, 0.9124], ["Sr", 0.3632, 0.0466, 0.8326], ["O", 0.1697, 0.6334, 0.9112], ["O", 0.674, 0.3441, 0.9695], ["Sr", 0.5033, 0.0621, 0.769], ["O", 0.6711, 0.0016, 0.6631], ["O", 0.5798, 0.281, 0.8444], ["Sr", 0.1513, 0.2288, 0.8166], ["O", 0.6661, 0.2822, 0.6168], ["Sr", 0.5326, 0.3001, 0.7027], ["O", 0.7332, 0.6752, 0.6208], ["Sr", 0.4641, 0.3019, 0.5793], ["O", 0.6947, 0.643, 0.7917], ["Sr", 0.9843, 0.9764, 0.7361], ["Sr", 0.1824, 0.5141, 0.8725], ["Sr", 0.8741, 0.5402, 0.5814], ["O", 0.911, 0.1644, 0.8307], ["O", 0.0845, 0.347, 0.6594], ["Sr", 0.5904, 0.1632, 0.9392], ["Sr", 0.3551, 0.3525, 0.9393], ["O", 0.9454, 0.5063, 0.8575], ["Sr", 0.2699, 0.7002, 0.9512], ["O", 0.3116, 0.4903, 0.7755], ["O", 0.0043, 0.5212, 0.968], ["Sr", 0.5042, 0.8682, 0.6996], ["O", 0.8184, 0.6836, 0.5555], ["O", 0.1276, 0.8219, 0.5544], ["O", 0.4862, 0.0013, 0.5547], ["O", 0.0153, 0.4015, 0.7219], ["Sr", 0.51, 0.0634, 0.6422], ["Sr", 0.1735, 0.9964, 0.9369], ["Sr", 0.73, 0.6882, 0.7012], ["Sr", 0.7948, 0.0117, 0.7941], ["Sr", 0.7863, 0.1619, 0.7293], ["O", 0.5678, 0.4814, 0.7336], ["O", 0.4246, 0.8326, 0.6208], ["Sr", 0.8148, 0.3213, 0.8213], ["O", 0.3378, 0.459, 0.8397], ["Sr", 0.9729, 0.0913, 0.8786], ["O", 0.6524, 0.814, 0.9684], ["Sr", 0.9896, 0.3567, 0.9334], ["O", 0.8722, 0.1641, 0.5539], ["Sr", 0.6113, 0.6793, 0.5804], ["O", 0.7618, 0.2058, 0.7736], ["O", 0.7289, 0.9005, 0.7247], ["Sr", 0.204, 0.4708, 0.5815], ["O", 0.3938, 0.1927, 0.7921], ["Sr", 0.2294, 0.2564, 0.6373], ["O", 0.9584, 0.8939, 0.9083], ["O", 0.4718, 0.9633, 0.9678], ["Sr", 0.049, 0.3927, 0.768], ["Sr", 0.5561, 0.681, 0.76], ["O", 0.1786, 0.3668, 0.9669], ["O", 0.1652, 0.301, 0.5534], ["Sr", 0.2138, 0.9918, 0.6888], ["Sr", 0.5927, 0.443, 0.6402], ["O", 0.9615, 0.8849, 0.6752], ["Sr", 0.7315, 0.3052, 0.8822], ["O", 0.9985, 0.9932, 0.9675], ["Sr", 0.2228, 0.409, 0.7], ["O", 0.5338, 0.0934, 0.7212], ["O", 0.8284, 0.168, 0.9664], ["O", 0.3354, 0.1704, 0.9681], ["O", 0.3915, 0.1911, 0.6603], ["Sr", 0.8765, 0.3863, 0.6461], ["Sr", 0.2423, 0.6388, 0.6478], ["Sr", 0.3642, 0.6686, 0.8116], ["O", 0.174, 0.3165, 0.8989], ["O", 0.5281, 0.5121, 0.9683], ["O", 0.2584, 0.7859, 0.8328], ["Sr", 0.8141, 0.9729, 0.9383], ["Sr", 0.9747, 0.8025, 0.6329], ["O", 0.9629, 0.5254, 0.7929], ["Sr", 0.5257, 0.4318, 0.8166], ["O", 0.6885, 0.8725, 0.5541]]}, "definitions": "The barrier for holes is the channel's valence edge less the insulator's, and that for electrons is the insulator's conduction edge less the channel's. By our own rule, the glass's valence edge passes over one filled level for every 20 anions, which in oxides usually puts it 0.2 to 0.7 eV under the highest, and with nitrogen can put it further. Its conduction edge passes over up to as many empty levels that are spread over fewer than ten atoms.", "notes_on_the_results": {"known_limit": "Against 12 measured cases on GaN and SiC, ten of this method's conduction edges were within about 0.8 eV, as often high as low. MgO's was about 3 eV too low, and that of an oxide of Al and Ti 1.5 eV too high. So a change in the barrier for electrons between insulators was no better than predicting none. "}, "run_times": ["r²SCAN and HSE06 on the channel's crystal (8 atoms): 8 s on 16 vCPUs (Intel Xeon).", "melt, quench and vibrations of the glass with PET-MAD, 6 runs (100 atoms): 852 to 1,405 s each on 4 vCPUs (AMD EPYC, Intel Xeon).", "r²SCAN relaxation of the glass in the DFT code, 6 runs (100 atoms): 129 to 1,080 s each on 16 vCPUs (AMD EPYC, Intel Xeon).", "levels of the glass in the DFT code, once with HSE06 and twice with dielectric-dependent PBE0, 6 runs (100 atoms): 289 to 394 s each on 16 vCPUs (AMD EPYC, Intel Xeon).", "melt and quench of the insulator on the channel with PET-MAD, 10 runs (274 atoms): 671 to 1,560 s each on 16 vCPUs (AMD EPYC, Intel Xeon).", "r²SCAN relaxation of the stack in the DFT code, 10 runs (370 atoms): 240 to 787 s each on 16 vCPUs (AMD EPYC, Intel Xeon)."]}